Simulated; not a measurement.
{"film": "amorphous InGaZnO₄ of low density (5.53 g/cm³)", "defect": "one H in an oxygen vacancy", "method": "Plane-wave PAW DFT in VASP 6.6.1, with the potentials In_d, Ga_d_GW, Zn, O and H, at 450 eV, in a periodic amorphous cell of about 72 metal atoms, made self-consistent at the one k-point (¼, ¼, ¼). Each run begins with a rough one in PBEsol, which in a charged cell gives a BRMIX warning, as it starts from neutral atoms. Every run is a single point at a structure that r²SCAN relaxed in our DFT code, in a cell that a learned potential had quenched. A defect's structure is a minimum from a search about one site. It needn't be the lowest there, nor its charge the stable one. The cell has one defect for about 100 O, and a uniform background cancels any charge. Its O are matched to the perfect film's by the least movement, which also names any vacant site, and a distance from the defect is from the nearest of that site and its H. r²SCAN and LAK are meta-GGAs, and HSE06 is a screened hybrid. A shift is a core electron's binding energy, as XPS sees it, less its element's mean in the perfect cell. An initial-state shift has no hole, and is that of the depth of r²SCAN's 1s level, for the metals too. A shift with the hole comes from the cost in total energy of taking an electron from one atom's O 1s, In 3d, Ga 2p or Zn 2p shell and out of the cell, while the valence electrons relax, without spin, and the atoms and the other core electrons are held. That cost less the 1s level's depth is set against its mean over eight O, or two atoms of that metal, drawn at random from the perfect cell, and the difference is added to the initial-state shift. A defect's cell is aligned with the perfect one on the levels of the half of the atoms that lie furthest from the defect. The atoms described are any hydroxyl's O, the nearest metal to any H on metal and, where electrons are trapped, the nearby metal or pair of metals whose spheres gain most s electrons in r²SCAN. Beside an H, those must also match the metals that hold the electrons in our DFT code. If that leaves no O or no metal, the most changed one is added, which is that within 4 Å whose 1s level the defect moves most, up or down. In, Ga and Zn count as bonded to O within 2.65, 2.35 and 2.5 Å, and to H within 2.45, 2.2 and 2.25, and H to O within 1.3.", "film's_making": "The film is modelled by 8 cubic, periodic and stoichiometric cells of 168 atoms, with no surface and no hydrogen of their own. A learned potential cooled each from a melt, at 10 K/ps from 1,900 to 700 K, in a swollen box that it then released, which left it less dense, with wider voids. r²SCAN relaxed the cells to zero pressure, though a cube keeps a shear stress of about 1 GPa, and aged them: it put a vacancy (neutral, and +2) or a proton at each O, or a hydride beside each metal atom, relaxed, undid that and relaxed again, and kept any form that was over 0.04 eV lower with no O–O or metal–metal bond. A wider search can still find lower ones. A sputtered or ALD film isn't made so, and its structure may differ.", "known_errors": "An initial-state shift can have the wrong sign beside a defect: in our first 450 or so defects, r²SCAN's hole added 0.4 to 1.0 eV at a hydroxyl, and took 0.3 to 1.0 eV from a metal with trapped electrons, 0.2 ± 0.1 from a hydride's metal and 0.1 ± 0.2 from an O beside a vacancy. Beside a charged defect that was alone, with no free carriers, the shifts would be roughly 0.2 eV higher for each positive charge and lower for each negative one, which can be 100% of them, and that isn't added. The few drawn atoms leave the zero of the shifts with a hole unsure by about 0.04 eV, or 8% of a shift of 0.5 eV. In five defects' cells, a cutoff of 600 eV or four k-points moved r²SCAN's shifts by at most 0.01 eV, or 2% of their mean size. Between gases, such shifts were within about 5% of those of PySCF with all electrons, though each metal had only two or three gases. No larger cell was tried, and no second code has repeated a film.", "lab_check": "Against hydroxyls' measured O 1s shifts in eight crystalline hydroxides and oxyhydroxides, r²SCAN's were 14% (0.16 eV) off on average, mostly too small, which passes our bar of 25%. LAK's and HSE06's were 12% off. In amorphous InGaZnO₄, ZnGa₂O₄ and ZnAl₂O₄, seven separations of O 1s from a metal's line, less the same in that metal's own oxide, were 92% (0.23 eV) off in r²SCAN, which misses that bar, though the sources themselves scatter by 0.1 to 0.3 eV. The shifts of metal–metal bonds in GaSe and InSe had the right sign and were 33% too small, but are too few for a test. No shift at a vacancy or a hydride was checked.", "series": "XPS shifts: single H atoms in oxygen vacancies in amorphous InGaZnO₄ of low density (5.53 g/cm³)", "cell": {"name": "cell 7, site 147", "atoms_with_no_defect": "In24 Ga24 Zn24 O96", "side_Å": 13.14, "film's_density_g/cm³": 5.53}, "charge": "+1", "hydrogen_is": "H on metal", "metals_about_the_vacant_site_in_the_perfect_film": "GaZn2", "atoms_within_4_Å_of_the_defect_or_described_below,_by_their_numbers_in_this_cell,_xyz_in_Å": "the vacant site: 0.40 0.11 0.19; H 167: 0.00 0.00 0.00; Zn 68: -0.58 -1.33 -0.79; Ga 24: -0.79 0.80 1.23; O 121: 0.37 1.98 1.95; O 94: 2.31 1.89 -0.31; O 125: -2.22 1.71 0.38; O 72: -2.58 -1.41 -0.39; O 100: -1.63 -0.17 2.49; O 114: 0.73 -1.68 2.57; O 112: 0.14 -3.04 0.12; Ga 39: 1.24 2.99 0.67; Zn 64: 3.48 0.68 0.50; O 123: -0.47 -2.16 -2.52; O 79: -0.12 3.45 -0.43; O 159: 3.57 -1.11 -0.37; O 89: 1.10 0.19 -3.38; Ga 44: 1.16 -3.25 1.63; Ga 27: 2.12 -0.84 3.38; O 118: 3.52 -0.31 2.25; In 1: -3.87 0.42 0.04; Ga 34: -1.82 3.55 0.29", "atoms": [{"line": "O 1s of atom 114", "is": "the most changed O within 4 Å", "neighbours_(and_how_many_O_each_metal_has)": "Ga at 1.82 Å (4 O), Ga at 1.89 Å (4 O), In at 2.18 Å (6 O)", "from_the_defect_Å": 2.99, "in_the_perfect_film": "Ga at 1.81 Å (4 O), Ga at 1.89 Å (4 O), In at 2.15 Å (6 O)", "moved_from_there_Å": 0.23, "initial-state_shift_in_r²SCAN_eV": 0.18, "of_which_the_change_from_the_perfect_film_eV": 0.27, "shift_with_the_hole_eV": {"r²SCAN": 0.39, "LAK": 0.42, "HSE06": 0.39}}, {"line": "Zn 2p of atom 68", "is": "the nearest metal to an H on metal", "neighbours": "O at 1.92, 2.03 and 2.06 Å; H at 1.66 Å; nearest metal Ga at 2.94 Å", "from_the_defect_Å": 1.66, "in_the_perfect_film": "O at 1.87, 1.92, 2.09 and 2.15 Å; nearest metal In at 3.03 Å", "moved_from_there_Å": 0.2, "initial-state_shift_in_r²SCAN_eV": 1.12, "of_which_the_change_from_the_perfect_film_eV": 0.85, "shift_with_the_hole_eV": {"r²SCAN": 0.82, "LAK": 0.81, "HSE06": 0.83}}], "other_atoms_within_4_Å": {"columns": "the atom (and its neighbours), its distance from the defect in Å, its initial-state shift in r²SCAN, and the change in that from the perfect film, in eV", "rows": ["Ga 24 (3 O and 1 H, was 4 O) 1.67 0.51 0.66", "O 121 (Ga2Zn) 2.57 0.00 0.02", "O 94 (GaZn2, was InGaZn2) 2.66 -0.23 -0.21", "O 125 (InGa2) 2.83 0.56 0.10", "O 72 (In2Zn2) 2.97 0.62 0.10", "O 100 (InGa2) 2.98 -0.04 0.10", "O 112 (In2GaZn) 3.04 0.39 0.16", "Ga 39 (4 O) 3.05 -0.20 -0.07", "Zn 64 (4 O) 3.15 0.26 0.53", "O 123 (In3Zn) 3.35 -0.01 0.07", "O 79 (InGa2) 3.44 0.24 -0.06", "O 159 (GaZn2) 3.45 0.07 0.08", "O 89 (InGaZn) 3.56 -0.32 0.22", "Ga 44 (4 O) 3.73 0.25 0.03", "Ga 27 (4 O) 3.74 -0.26 0.26", "O 118 (InGaZn2) 3.76 0.22 0.21", "In 1 (5 O) 3.89 0.39 0.06", "Ga 34 (4 O) 4.00 0.41 -0.13"]}, "initial-state_shifts_in_r²SCAN_of_the_cell's_95_O": {"mean_change_from_the_perfect_film_of_the_12_within_4_Å_eV": 0.09, "greatest_eV": {"here": 0.76, "at_the_same_sites_in_the_perfect_film": 0.65}, "number_over_+0.8_eV": {"here": 0, "at_the_same_sites_in_the_perfect_film": 0}}, "rough_addition_to_the_shifts_beside_the_defect_if_it_were_alone,_with_no_background_or_free_carriers,_as_a_point_charge_in_the_film's_calculated_static_permittivity_eV": 0.23, "mean_seconds_for_one_hole_on_16_vCPUs,_with_the_last_two_starting_from_r²SCAN's_orbitals": {"the start in PBEsol": 249, "r²SCAN": 391, "LAK": 456, "HSE06": 2524}, "run_times": ["r²SCAN ground state, with core levels and field gradients, in VASP, 2 runs (168 atoms): 655 to 681 s each on 16 vCPUs (AMD EPYC, Intel Xeon).", "single points with a core hole in r²SCAN, then LAK, then HSE06, in VASP, 2 runs (168 atoms): 3,619 to 3,624 s each on 16 vCPUs (Intel Xeon).", "LAK ground state, with core levels and field gradients, in VASP (168 atoms): 1,168 s on 16 vCPUs (AMD EPYC).", "HSE06 ground state, with core levels and field gradients, in VASP (168 atoms): 4,454 s on 16 vCPUs (AMD EPYC)."]}